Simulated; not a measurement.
{"formula": "KNaMoS4", "space_group": "P2_1/m", "property": "band gap", "method": {"name": "HSE06, without phonons or spin–orbit coupling, but for the values that name the coupling", "program": "dft", "known_error": "In our tests on 150 semiconductors to which it gave 1 to 4 eV, HSE06 missed the measured gap by 0.3 eV on average, and was up to about 1 eV too narrow in ionic ones."}, "notes": ["HSE06's band edges were sought on its k-mesh, at points where the ground state's bands lie at or near their edges, and where its own levels pointed to a narrower gap. So a place that symmetry doesn't fix is usually taken from those bands, and is only rough.", "Coordinates of k are in the reciprocal axes of the conventional cell."], "values": {"band_gap_eV": 2.08, "gap_type": "indirect", "valence_top_at": "near k = (0.37, 0, −0.3)", "conduction_bottom_at": "Γ", "least_direct_gap_eV": 2.12, "least_direct_gap_at": "Γ", "band_gap_with_spin_orbit_eV": 2.08}, "structure": {"cell": {"a": 6.575, "b": 6.805, "c": 8.565, "beta": 108}, "sites": [["K", "2e", 0.2241, 0.25, 0.4297], ["Na", "2e", 0.2705, 0.25, 0.9516], ["Mo", "2e", 0.7088, 0.25, 0.8115], ["S", "2e", 0.8992, 0.25, 0.069], ["S", "2e", 0.9091, 0.25, 0.6481], ["S", "4f", 0.5044, 0.0054, 0.2383]], "relaxed_in": "r²SCAN+rVV10", "starting_structure": "a calculated one from the Alexandria database"}, "ground_state": {"method": "r²SCAN+rVV10", "program": "dft", "energy_above_hull_meV_per_atom": 30, "band_gap_eV": 1.52, "magnetic_order": "none"}, "notes_on_the_results": {"notes": ["Spin–orbit coupling doesn't change the gap in r²SCAN on this structure, and so is taken not to change HSE06's."]}, "run_times": {"this_property": ["HSE06 single point with band energies (14 atoms, 24 k-points, bands at 5 k-points): 23 s on 16 vCPUs (Intel Xeon).", "r²SCAN single point (14 atoms, 24 k-points): 11 s on 4 vCPUs (Intel Xeon).", "r²SCAN single point (14 atoms, 120 k-points): 10 s on 16 vCPUs (Intel Xeon).", "r²SCAN single point with band energies (14 atoms, 24 k-points, bands at 85 k-points): 12 s on 16 vCPUs (AMD EPYC).", "r²SCAN single point with band energies, 2 runs (14 atoms, 24 k-points): 13 s (bands at 10 k-points) and 18 s (bands at 35 k-points) on 4 vCPUs (Intel Xeon).", "r²SCAN+SOC single point with band energies (14 atoms, 24 k-points, with a search for the band edges over many further k-points): 9 s on 16 vCPUs (AMD EPYC).", "Together these used 17 vCPU-minutes.", "Of these, the runs added for a study of the band edges with spin–orbit coupling (methods run: r²SCAN, r²SCAN+SOC) used 11 vCPU-minutes.", "A calculation may also rest on runs that weren't added for it."]}}